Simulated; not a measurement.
{"material": "amorphous SiO₂/largely crystalline HfO₂ with an oxide layer of 50% Mg and 50% Nb, at 10.9×10¹⁴ cations/cm²", "family": "thinner and thicker dipole layers between amorphous silica and largely crystalline hafnia", "design": {"dopant": "Mg", "codopant": "Nb", "share": 50, "cations": 12}, "added_cations_1e14_per_cm2": {"Mg": 5.44, "Nb": 5.44}, "method": "Learned potentials made this structure. NEP89 quenched the two films, and PET-MAD relaxed them, and then, with every mass set to 25 u, melted the middle of the stack at 5000 K, held it at 3200 K for 4.5 ps, cooled it to 1400 K in 9 ps and then to 100 K, and relaxed it. r²SCAN at 500 eV (PAW, Γ point, dipole correction) then relaxed it for up to 12 steps, towards 0.12 eV/Å. Atoms tagged 0 stayed where the potentials put them, and those tagged 2 moved as one body. The undoped stacks' and crystalline oxides' values were calculated beforehand in the DFT code, with the same PAW files. A threshold shift is the vacuum step of a blank, which is the same stack with a layer of HfO₂, less this stack's. The blank's layer has as many cations as this one. What HSE06 adds to the blank is taken from a blank with eight. No cell was tested for whether bonds still join the silica to the hafnia.", "check_against_measurements": "At this dose the method failed its check. With La, Al and Y, mean shifts from the blank were 0.37 V off, where predicting no shift gives 0.29, though the three came out in the measured order. From the stack with no layer, which wasn't the check's zero, they were 0.20 V off. The measured values were interpolated or scaled from other doses, and the other elements and quantities are unchecked at this one. Measured with Mg alone, in other stacks: −0.2 V (Ritzenthaler et al., ICICDT 2015) and −0.5 V (Sato et al., VLSI Symposium 2008), both at unknown doses. No measured shift was compared for Nb.", "limits": "There is no silicon channel, gate metal or fixed charge, and the layer was put at the interface by hand. The potentials have no explicit long-range electrostatics. PET-MAD's energies favour large dipoles more than r²SCAN's do, so it probably exaggerates differences between layers. The slab's free faces can set its gap. The melt's height is fixed by an assumed volume for each oxide, which the added thickness mostly repeats.", "note": "This is one small glass. Its step scatters from glass to glass by 0.6 to 1.2 V, depending on the layer, so only the mean of many is a prediction. A state's shares are as the DFT code divides it among the atoms, and another division would give other shares.", "zero_of_the_shifts": "The blank only adds HfO₂ to HfO₂, which should shift nothing, yet its vacuum step lies 0.41 ± 0.05 V from that of the stack with no layer, for an unknown cause. So the zero of these shifts is unsure by about that much, and those from the blank were mostly more negative than the measured ones. This layer's mean shift is negative from the blank and positive from the stack with no layer, so the calculation doesn't show which way it moves a threshold.", "threshold_shift_of_all_cells_V": {"mean": -0.16, "standard_error": 0.075, "cells": 128, "mean_from_the_stack_with_no_layer": 0.25}, "r2SCAN": {"vacuum_step_hafnia_less_silica_eV": -1.646, "slab_gap_eV": 3.106, "highest_filled_state_shares": {"O": 0.94, "Si": 0.04, "Hf": 0.0, "Mg": 0.01, "Nb": 0.0}, "lowest_empty_state_shares": {"O": 0.31, "Si": 0.01, "Hf": 0.02, "Mg": 0.01, "Nb": 0.65}, "threshold_shift_V": -0.109, "largest_force_left_eV_per_angstrom": 0.084, "dopants": {"Mg": {"effective_coordination_number": 4.4, "oxygen_bond_angstrom": 2.042, "share_of_its_oxygens_on_Si": 0.32, "share_of_its_oxygens_on_Hf": 0.48}, "Nb": {"effective_coordination_number": 4.69, "oxygen_bond_angstrom": 1.924, "share_of_its_oxygens_on_Si": 0.33, "share_of_its_oxygens_on_Hf": 0.37}}, "Si_O_Si_bridges": 42, "oxygens_on_one_Si": 12, "O_O_bonds": 0}, "structure_from_the_learned_potentials": {"cell_angstrom": [10.5, 10.5, 30.0], "elements": "O O O O O O O O O Si O O Si Si O Si Si Si O O O O O O O Si O O O O O Si O O O O O O O O O O Si Si Si O Si O O O Si O O O Si Si O O Si Si Si O Si O Si Si O O Si O Si Si O Hf O O Hf Hf Hf O O Hf Hf O O O O Hf O O O O Hf Hf Hf Hf Hf O O O O Hf Hf O O O Hf O Hf O O O Hf Hf O O Hf O O Hf O Hf O O O Hf Hf O O O O O O Hf O O O O O O O O O O O O O O O O O Mg Nb O O Mg Nb Nb O O Mg O O O Nb O O O O Nb O O Mg Mg Mg O Nb", "tags": "011011101101010001010010001001110010000111001101111111010001000001001111211122121221111211221111112221122222122211212222221212211111221222121111111111111111111111111111111111111", "positions_angstrom": [[2.528, 2.356, 7.782], [2.793, 8.201, 10.884], [9.232, 10.298, 10.732], [9.384, 2.866, 5.509], [1.462, 1.926, 9.958], [0.263, 3.701, 13.739], [7.431, 7.533, 14.23], [5.701, 1.542, 8.167], [4.122, 2.261, 10.426], [2.387, 8.697, 9.393], [9.777, 0.232, 5.779], [0.791, 5.845, 11.56], [1.121, 2.605, 8.556], [7.742, 2.206, 11.855], [4.651, 5.591, 5.239], [5.046, 5.304, 8.394], [5.757, 1.38, 6.554], [10.065, 9.354, 9.686], [10.267, 6.33, 7.595], [10.131, 7.852, 16.085], [6.161, 8.542, 7.897], [0.676, 4.146, 8.399], [5.212, 8.99, 10.604], [8.3, 8.687, 6.227], [2.06, 7.514, 8.38], [2.782, 2.344, 6.163], [3.142, 0.173, 11.419], [6.246, 7.569, 5.454], [6.214, 5.723, 7.362], [9.944, 7.835, 10.233], [1.142, 9.718, 9.535], [9.928, 6.358, 10.98], [2.756, 3.814, 5.475], [6.211, 10.37, 6.08], [6.883, 2.128, 10.471], [10.495, 1.789, 7.714], [9.468, 9.701, 8.233], [2.093, 6.323, 6.07], [4.251, 1.66, 5.941], [3.736, 9.235, 8.63], [9.367, 2.505, 11.893], [1.056, 5.774, 14.895], [6.706, 8.83, 6.4], [8.045, 3.649, 6.096], [3.89, 9.19, 11.627], [1.806, 2.334, 12.26], [3.29, 5.213, 6.058], [7.401, 8.683, 11.885], [6.828, 3.192, 12.819], [4.835, 6.714, 9.23], [2.683, 1.653, 11.006], [5.542, 4.049, 9.291], [7.701, 0.741, 12.677], [8.785, 6.43, 12.167], [1.117, 7.121, 7.109], [1.07, 7.301, 15.511], [1.428, 1.684, 5.514], [7.371, 4.934, 5.267], [9.78, 4.975, 8.361], [0.252, 2.333, 12.855], [6.162, 5.963, 5.756], [6.855, 2.518, 6.119], [9.676, 9.382, 6.662], [8.59, 4.231, 7.535], [10.389, 1.69, 6.083], [5.056, 8.355, 9.088], [3.717, 4.89, 7.588], [0.492, 8.458, 6.417], [8.487, 9.859, 12.098], [9.279, 5.345, 9.844], [5.522, 2.433, 9.554], [7.49, 7.247, 12.618], [3.611, 9.131, 24.761], [3.708, 4.596, 19.128], [7.476, 0.183, 20.804], [6.064, 2.518, 15.936], [1.862, 2.73, 24.33], [1.863, 7.979, 24.328], [0.044, 4.384, 19.084], [7.114, 6.69, 24.697], [8.792, 3.111, 18.79], [3.611, 5.315, 23.23], [5.362, 7.978, 24.329], [3.014, 3.098, 20.123], [7.174, 5.212, 17.229], [0.514, 0.294, 16.435], [0.163, 2.877, 20.503], [0.116, 0.065, 23.23], [0.145, 8.114, 20.971], [0.138, 5.592, 20.997], [0.11, 3.881, 24.754], [5.361, 9.445, 22.941], [1.837, 1.721, 20.708], [7.309, 4.302, 19.472], [5.347, 7.042, 20.695], [0.216, 9.553, 19.511], [5.198, 0.858, 16.985], [7.041, 5.682, 21.015], [0.113, 6.691, 24.697], [3.614, 1.441, 24.703], [1.863, 4.194, 22.939], [7.438, 9.765, 18.999], [3.448, 9.686, 19.54], [8.865, 9.449, 22.937], [1.864, 1.468, 22.749], [8.866, 6.72, 22.743], [8.862, 2.728, 24.323], [0.113, 9.132, 24.754], [8.829, 1.727, 20.614], [7.11, 3.879, 24.75], [5.359, 1.466, 22.743], [7.114, 1.439, 24.694], [8.857, 7.085, 20.656], [1.84, 6.875, 20.621], [5.362, 6.717, 22.745], [7.117, 0.819, 17.676], [5.361, 2.729, 24.324], [8.862, 4.198, 22.936], [8.868, 1.469, 22.741], [0.112, 5.314, 23.228], [1.865, 6.716, 22.745], [7.113, 0.063, 23.228], [0.15, 0.311, 21.107], [3.612, 3.882, 24.756], [1.826, 0.5, 18.952], [7.111, 5.314, 23.228], [3.612, 0.064, 23.234], [8.893, 5.734, 19.164], [9.536, 9.25, 13.138], [2.426, 7.553, 16.336], [3.641, 5.588, 21.022], [3.4, 0.352, 21.079], [1.865, 9.443, 22.937], [8.864, 7.981, 24.325], [9.126, 8.388, 18.991], [3.612, 6.69, 24.7], [0.113, 1.44, 24.7], [5.36, 4.196, 22.934], [4.781, 6.48, 18.878], [7.113, 9.13, 24.754], [5.163, 9.904, 18.536], [0.114, 1.002, 13.788], [0.726, 2.904, 17.663], [3.699, 8.194, 20.85], [7.362, 8.318, 17.199], [5.737, 5.043, 14.825], [9.198, 2.737, 15.727], [3.769, 4.612, 12.832], [8.506, 10.165, 15.384], [3.313, 0.08, 16.197], [1.292, 8.618, 14.452], [3.345, 8.929, 14.93], [2.078, 1.45, 16.87], [5.578, 3.722, 18.644], [3.722, 2.095, 17.641], [8.89, 6.828, 17.333], [10.296, 9.875, 14.822], [0.215, 3.835, 15.787], [1.882, 8.392, 19.128], [5.024, 7.997, 15.813], [7.466, 1.347, 14.841], [9.276, 0.431, 18.929], [4.146, 8.927, 13.158], [7.376, 3.011, 20.905], [6.698, 8.71, 15.534], [5.967, 10.469, 15.278], [1.881, 2.708, 15.523], [10.163, 5.126, 17.052], [6.196, 6.277, 12.279], [5.534, 4.704, 13.052], [1.84, 5.494, 19.024], [3.997, 4.903, 16.985], [1.648, 5.078, 13.051], [9.073, 1.644, 17.413], [4.016, 6.891, 17.074], [6.987, 8.126, 20.31], [5.743, 4.248, 16.65]]}, "structure_after_r2SCAN": {"cell_angstrom": [10.5, 10.5, 30.0], "elements": "O O O O O O O O O Si O O Si Si O Si Si Si O O O O O O O Si O O O O O Si O O O O O O O O O O Si Si Si O Si O O O Si O O O Si Si O O Si Si Si O Si O Si Si O O Si O Si Si O Hf O O Hf Hf Hf O O Hf Hf O O O O Hf O O O O Hf Hf Hf Hf Hf O O O O Hf Hf O O O Hf O Hf O O O Hf Hf O O Hf O O Hf O Hf O O O Hf Hf O O O O O O Hf O O O O O O O O O O O O O O O O O Mg Nb O O Mg Nb Nb O O Mg O O O Nb O O O O Nb O O Mg Mg Mg O Nb", "tags": "011011101101010001010010001001110010000111001101111111010001000001001111211122121221111211221111112221122222122211212222221212211111221222121111111111111111111111111111111111111", "positions_angstrom": [[2.528, 2.356, 7.782], [2.858, 8.249, 10.869], [9.39, 10.444, 10.674], [9.384, 2.866, 5.509], [1.505, 1.923, 9.948], [0.471, 3.911, 13.562], [7.625, 7.665, 14.164], [5.701, 1.542, 8.167], [4.223, 2.27, 10.398], [2.427, 8.702, 9.37], [9.777, 0.232, 5.779], [0.917, 5.921, 11.37], [1.121, 2.605, 8.556], [7.909, 2.359, 11.727], [4.651, 5.591, 5.239], [5.046, 5.304, 8.394], [5.757, 1.38, 6.554], [10.144, 9.419, 9.651], [10.267, 6.33, 7.595], [10.423, 8.045, 15.88], [6.161, 8.542, 7.897], [0.676, 4.146, 8.399], [5.287, 9.015, 10.557], [8.3, 8.687, 6.227], [2.06, 7.514, 8.38], [2.782, 2.344, 6.163], [3.207, 0.209, 11.395], [6.246, 7.569, 5.454], [6.214, 5.723, 7.362], [9.988, 7.909, 10.185], [1.216, 9.76, 9.475], [10.012, 6.427, 10.904], [2.756, 3.814, 5.475], [6.211, 10.37, 6.08], [7.015, 2.159, 10.375], [10.495, 1.789, 7.714], [9.468, 9.701, 8.233], [2.093, 6.323, 6.07], [4.251, 1.66, 5.941], [3.768, 9.223, 8.602], [9.534, 2.68, 11.753], [1.352, 5.984, 14.651], [6.706, 8.83, 6.4], [8.045, 3.649, 6.096], [3.98, 9.24, 11.578], [1.989, 2.469, 12.185], [3.29, 5.213, 6.058], [7.562, 8.869, 11.852], [7.009, 3.407, 12.617], [4.837, 6.706, 9.238], [2.781, 1.689, 10.952], [5.59, 4.069, 9.286], [7.909, 0.928, 12.619], [8.946, 6.559, 12.15], [1.117, 7.121, 7.109], [1.357, 7.496, 15.292], [1.428, 1.684, 5.514], [7.371, 4.934, 5.267], [9.78, 4.975, 8.361], [0.418, 2.515, 12.721], [6.162, 5.963, 5.756], [6.855, 2.518, 6.119], [9.676, 9.382, 6.662], [8.59, 4.231, 7.535], [10.389, 1.69, 6.083], [5.078, 8.342, 9.077], [3.717, 4.89, 7.588], [0.492, 8.458, 6.417], [8.666, 10.028, 12.049], [9.284, 5.389, 9.836], [5.607, 2.452, 9.528], [7.656, 7.412, 12.549], [4.052, 9.389, 24.536], [4.129, 4.806, 18.926], [7.898, 0.44, 20.614], [6.434, 2.745, 15.749], [2.304, 2.988, 24.105], [2.304, 8.237, 24.103], [0.469, 4.634, 18.87], [7.555, 6.948, 24.472], [9.208, 3.353, 18.585], [4.053, 5.573, 23.005], [5.804, 8.236, 24.104], [3.432, 3.333, 19.945], [7.577, 5.454, 16.949], [0.858, 0.514, 16.262], [0.586, 3.12, 20.282], [0.557, 0.323, 23.004], [0.578, 8.354, 20.74], [0.57, 5.84, 20.77], [0.551, 4.138, 24.529], [5.802, 9.703, 22.716], [2.248, 1.956, 20.492], [7.722, 4.531, 19.268], [5.773, 7.282, 20.471], [0.628, 9.788, 19.282], [5.565, 1.11, 16.825], [7.465, 5.928, 20.796], [0.554, 6.949, 24.472], [4.055, 1.698, 24.478], [2.304, 4.452, 22.714], [7.837, 10.014, 18.822], [3.856, 9.929, 19.327], [9.306, 9.707, 22.712], [2.306, 1.726, 22.524], [9.307, 6.978, 22.518], [9.304, 2.986, 24.098], [0.554, 9.39, 24.529], [9.261, 1.982, 20.404], [7.551, 4.137, 24.525], [5.8, 1.724, 22.518], [7.555, 1.697, 24.469], [9.277, 7.333, 20.432], [2.272, 7.119, 20.393], [5.804, 6.975, 22.52], [7.508, 1.069, 17.479], [5.802, 2.987, 24.099], [9.303, 4.455, 22.71], [9.309, 1.727, 22.516], [0.553, 5.572, 23.003], [2.306, 6.974, 22.52], [7.554, 0.321, 23.003], [0.578, 0.544, 20.885], [4.054, 4.14, 24.531], [2.227, 0.746, 18.736], [7.553, 5.572, 23.003], [4.054, 0.322, 23.009], [9.3, 5.97, 18.951], [9.738, 9.408, 13.059], [2.698, 7.726, 16.142], [4.083, 5.823, 20.806], [3.816, 0.593, 20.855], [2.306, 9.701, 22.712], [9.305, 8.239, 24.1], [9.528, 8.64, 18.79], [4.053, 6.947, 24.475], [0.554, 1.698, 24.475], [5.801, 4.454, 22.709], [5.201, 6.701, 18.666], [7.554, 9.388, 24.529], [5.584, 10.166, 18.373], [0.246, 1.207, 13.664], [1.151, 3.158, 17.463], [4.128, 8.44, 20.624], [7.69, 8.496, 17.092], [5.95, 5.237, 14.614], [9.547, 2.957, 15.583], [3.946, 4.807, 12.629], [8.797, 10.31, 15.315], [3.672, 0.287, 16.091], [1.568, 8.837, 14.269], [3.627, 9.13, 14.865], [2.435, 1.684, 16.671], [5.998, 3.951, 18.431], [4.085, 2.373, 17.419], [9.194, 6.985, 17.104], [10.567, 10.051, 14.7], [0.558, 4.049, 15.583], [2.305, 8.625, 18.901], [5.304, 8.258, 15.773], [7.791, 1.505, 14.734], [9.678, 0.674, 18.732], [4.322, 8.995, 13.089], [7.811, 3.266, 20.706], [6.991, 8.907, 15.453], [6.275, 10.673, 15.139], [2.197, 2.886, 15.272], [10.558, 5.358, 16.856], [6.356, 6.496, 12.122], [5.711, 4.898, 12.843], [2.275, 5.738, 18.802], [4.359, 5.111, 16.804], [1.894, 5.249, 12.826], [9.428, 1.879, 17.236], [4.275, 7.08, 16.931], [7.408, 8.383, 20.134], [6.122, 4.487, 16.43]]}, "run_times": ["melt and quench of 2 cells with the learned potential PET-MAD, 64 runs (177 atoms): 2,523 to 6,088 s each on 4 vCPUs (AMD EPYC, Intel Xeon).", "r²SCAN relaxation, 128 runs (177 atoms): 108 to 919 s each on 16 vCPUs (AMD EPYC, Intel Xeon).", "HSE06 single point, 4 runs (177 atoms): 481 to 632 s each on 16 vCPUs (AMD EPYC)."]}